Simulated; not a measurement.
{"formula": "Sr2SeF2", "space_group": "I4/mmm", "property": "relaxed structure and formation energy", "method": {"name": "r²SCAN", "program": "dft", "known_error": "On oxides and halides in our tests, it missed measured formation enthalpies by 0.07 eV per atom and volumes by 1% on average. Its competing phases and elements may have used any of our builds. Put on one zero, their energies agreed within 0.13 meV per atom in nine of ten, but about one magnetic run in fifty ended in another state."}, "notes": ["A learned potential took the relaxation's first steps, and DFT finished it. No distortion of lower symmetry was looked for, except any that an order of spins or orbitals brings, so the crystal may be unstable against one.", "The hull is built from a list of measured and predicted phases of these elements, in the same method. Most of those were relaxed by a learned potential and then loosely by DFT, which in a few left the potential's cell as it was.", "The formation energy is relative to fcc Sr (ferromagnetic in r²SCAN, unlike the real metal; the moments lower that metal by about 8 meV per Sr atom), trigonal Se and F₂ molecules.", "Our list of phases has no other structure of this formula, so none was compared.", "The gap in r²SCAN is typically 20 to 30% too narrow, by our tests."], "values": {"formation_energy_eV_per_atom": -3.445, "energy_above_hull_meV_per_atom": 49, "cohesive_energy_eV_per_atom": 5.02, "band_gap_eV": 3.59, "gap_is_direct": false, "least_direct_gap_eV": 3.72, "density_g_per_cm3": 4.71, "volume_Å3_per_atom": 20.61, "magnetic_order": "none", "dimensions_of_bonding": 3, "is_polar": false, "nearest_neighbours_Å": {"Sr–F": 2.46, "Sr–Se": 3.35}, "neighbours": {"Sr": "4 F at 2.46 Å and 4 Se at 3.35 Å [SrF₄Se₄ square antiprism]", "Se": "8 Sr at 3.35 Å", "F": "4 Sr at 2.46 Å"}, "shortest_distances_of_other_pairs_Å": {"Sr–Sr": 3.6}, "lowest_mixture_of_other_formulas": [{"formula": "SrF2", "space_group": "Fm-3m", "share_of_atoms": 0.6, "formation_energy_eV_per_atom": -4.24, "structure_is_from": "the Materials Project"}, {"formula": "SrSe", "space_group": "Fm-3m", "share_of_atoms": 0.4, "formation_energy_eV_per_atom": -2.376, "structure_is_from": "the Materials Project"}], "energy_above_that_mixture_meV_per_atom": 49}, "structure": {"cell": {"a": 3.986, "c": 12.967}, "sites": [["Sr", "4e", 0, 0, 0.3611], ["Se", "2a", 0, 0, 0], ["F", "4d", 0, 0.5, 0.25]], "relaxed_in": "r²SCAN", "before_relaxation": {"source": "a calculated one from the Alexandria database", "space_group": "I4/mmm", "cell": {"a": 4.021, "c": 13.133}, "sites": [["Sr", "4e", 0, 0, 0.3612], ["Se", "2a", 0, 0, 0], ["F", "4d", 0, 0.5, 0.25]]}}, "notes_on_the_results": {"notes": ["Through its 4 Se and 4 F, Sr shares faces with 5 Sr, edges with 8 Sr, and corners with 8 Sr.", "No moments survive from a start with parallel spins.", "The band gap is indirect, from the zone-boundary point k = (0.5, 0, 0.5) to the zone-boundary point k = (0, 0, 1). The least direct gap lies at the zone-boundary point k = (0, 0, 1). Here k is in the reciprocal axes of the conventional cell."]}, "run_times": {"relaxation_and_ground_state": ["The learned potential PET-MAD, first guess at the structure, which DFT may not use (5 atoms): 16 s on 4 vCPUs (AMD EPYC).", "r²SCAN single point, 2 runs (5 atoms): 6 s (100 k-points, spin-polarised) and 7 s (400 k-points) on 4 vCPUs (AMD EPYC).", "r²SCAN relaxation (5 atoms, 100 k-points, 4 steps): 8 s on 4 vCPUs (AMD EPYC).", "r²SCAN single point with band energies, 2 runs (5 atoms, 100 k-points): 4 s (bands at 11 k-points) and 7 s (bands at 61 k-points) on 4 vCPUs (AMD EPYC).", "Together these used 3.2 vCPU-minutes."]}}